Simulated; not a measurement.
{"formula": "Sc2Rh2Ga3Al", "space_group": "Cm", "property": "orbital make-up of the electronic states", "method": {"name": "r²SCAN, with Löwdin's projections of the states", "program": "our DFT code", "known_error": "In our tests on 61 crystals, our DFT code and VASP agreed within 0.05 eV on a centre and 1 point on a share nine times in ten, but another choice of orbitals often changes a share by 10 to 60% of itself, and typically moves a centre by 0.1 eV, or by 0.3 for an early metal's d and 0.7 for a metal's p."}, "notes": ["Our DFT code projects the states on free atoms' orbitals, made orthogonal by Löwdin's method, and our own script averages over energy, so counts and shares are approximate.", "A shell's centre is the mean energy of the middle 80% of its filled states, over all its element's atoms, and its marks are the means around their 10% and 90% points. Its count includes its share of the bonds, so a formally empty shell has one too.", "Energies are from the Fermi level, and states are counted down to −12 eV, or −17 for Sc 3d, Ga 4s, Ga 4p and Al 3p. A shell may have gaps between its marks, so its centre is a mean and needn't be a level. Weight in a distant band can pull a mark far out, and the centre too.", "Densities of states are of both spins, and are converged to about 5%, except beside narrow peaks and in dips. Those at the Fermi level are averaged over about 0.1 eV, so beside a steep edge they take in its tail.", "The rest of the states lies in shells that aren't named, such as most elements' outer s, or in no orbital, as between the atoms. Most metals' empty p shells aren't projected on, so their neighbours' counts and shares take in part of that weight.", "The d shell of Sc is wide enough to take in part of the neighbours' states, so its weight in the filled states and at the Fermi level can be too high."], "structure": {"cell": {"a": 9.573, "b": 4.187, "c": 6.635, "beta": 90.34}, "sites": [["Sc", "2a", 0, 0, 0], ["Sc", "2a", 0.1544, 0, 0.505], ["Rh", "2a", 0.2788, 0, 0.0001], ["Rh", "2a", 0.8704, 0, 0.5035], ["Ga", "2a", 0.442, 0, 0.6988], ["Ga", "2a", 0.442, 0, 0.3012], ["Ga", "2a", 0.7086, 0, 0.8015], ["Al", "2a", 0.7184, 0, 0.1975]], "relaxed_in": "r²SCAN", "starting_structure": "a calculated one from the Open Quantum Materials Database"}, "values": {"filled_shells": {"Sc 3d": {"electrons_per_atom": 1.7, "centre_eV": -2.06, "lower_mark_eV": -5.7, "upper_mark_eV": -0.2}, "Rh 4d": {"electrons_per_atom": 8.4, "centre_eV": -2.74, "lower_mark_eV": -4.5, "upper_mark_eV": -1.2}, "Ga 4s": {"electrons_per_atom": 1.1, "centre_eV": -6.9, "lower_mark_eV": -9.1, "upper_mark_eV": -2.4}, "Ga 4p": {"electrons_per_atom": 2.3, "centre_eV": -3.13, "lower_mark_eV": -7.0, "upper_mark_eV": -0.5}, "Al 3p": {"electrons_per_atom": 2.2, "centre_eV": -3.19, "lower_mark_eV": -7.4, "upper_mark_eV": -0.5}}, "states_at_the_fermi_level_per_eV_per_atom": 0.59, "mean_states_per_eV_per_atom_in_ranges_from_the_fermi_level": {"−1.5 to 0 eV": 0.58, "−0.3 to 0 eV": 0.6, "0 to 0.3 eV": 0.56, "0 to 1.5 eV": 0.39}, "shares_at_the_fermi_level_percent": {"Sc 3d": 38, "Ga 4p": 25, "Rh 4d": 19, "Al 3p": 8, "Ga 4s": 3, "the rest": 7}, "states_at_the_fermi_level_per_eV_per_atom_of_its_element": {"Sc 3d": 0.9, "Rh 4d": 0.45, "Ga 4s": 0.04, "Ga 4p": 0.4, "Al 3p": 0.39}}, "ground_state": {"method": "r²SCAN", "program": "our DFT code", "energy_above_hull_meV_per_atom": 103, "magnetic_order": "none"}, "notes_on_the_results": {"notes": ["Within 1.5 eV of the Fermi level the density of states, per eV and atom and averaged over about 0.1 eV, is highest (0.77) at the upper end of that range. Within 1.5 eV of the Fermi level it is lowest (0.19) at +0.95 eV."]}, "run_times": {"this_property": ["Our DFT code, r²SCAN single point with density of states (8 atoms, 486 k-points, 2,890-point k-mesh for the density of states): 89 s on 16 vCPUs (Intel Xeon)."]}}